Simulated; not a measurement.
{"material": "amorphous Zr₅₂Y₄₈ oxide", "family": "amorphous high-κ oxides", "design": {"base": "Y", "second": "Zr", "second_percent": 52, "third": null, "third_percent": 0, "fourth": null, "fourth_percent": 0, "nitrogen": 0}, "nominal_atomic_percent": {"O": 63.77, "Y": 17.39, "Zr": 18.84}, "method": "The learned potential PET-MAD-S 1.6 cooled 6 melts of about 102 atoms (starting temperature 4000 to 4400 K) at 93 to 290 K/ps, with its pressure corrected to DFT's, to 45% of their starting temperature, and then to 300 K in a few ps. r²SCAN+rVV10 then relaxed each glass's atoms and volume at 0 K. Springs kept the hot anions from pairing. So fast a quench leaves more disorder than a real glass has, and the composition may really crystallise or unmix. VASP then calculated the cells in r²SCAN+rVV10 at one k-point, without spin. A cell counts as relaxed if no force is over 0.15 eV/Å. A learned potential proposes how the ions follow a strain or a field, and directions in which it slides are pinned. That can leave one cell's modulus a fifth too high. The moduli are Voigt's averages, an upper bound. Neighbours are counted within 1.32 times the cation's usual distance to its three nearest anions, and their means are over the cations. The mean bond length averages each kind of bond's median. The formation energy is from the elements' crystals and molecules, whose runs had their own cutoff and k-meshes, with no correction. The electrons' responses are plain r²SCAN's. The spectrum is of independent electrons on a finer mesh, with the empty bands raised by HSE06's shift. Tauc's line is fitted where α is 30,000 to 200,000 per cm, and no gap is given where it ends well below the cells' lowest transitions. The index is at 633 nm, from ε∞ in a finite field, with that spectrum's dispersion.", "check_against_measurements": {"summary": "Against measurements on dense films and bulk glasses of oxides and oxynitrides, this method's mean error, and its root-mean-square error in a change, were: density 1% low and 5% (45 cases); Young's modulus 18% low and 21% (29 cases); index 1% high and 3% (34 cases); dielectric constant κ 3% low and 37% (76 cases); Tauc gap 13% low and 23% (31 cases, and 1 with no value). Over amorphous materials of all sorts, they were 1% high and 2% for 50 bond lengths, and 1% high and 13% for 53 coordination numbers. No formation energy or thermal conductivity was compared.", "properties": {"density": {"bar": "met", "least_change_taken_as_resolved": "12%"}, "Young's modulus": {"bar": "missed, with an error in a change of 21% (23% among films), against a bar of 11% and 64% for predicting no change", "least_change_taken_as_resolved": "26%"}, "refractive index": {"bar": "missed, with an error in a change of 4.1% among films, against a bar of 3.5% and 19% for predicting no change", "least_change_taken_as_resolved": "7%"}, "dielectric constant κ": {"bar": "missed, with an error in a change of 37% (45% among films), against a bar of 15% and 90% for predicting no change", "least_change_taken_as_resolved": "57%"}, "Tauc gap": {"bar": "missed, with an error in a change of 23%, against a bar of 9% and 39% for predicting no change", "least_change_taken_as_resolved": "26%"}, "mean bond length": {"bar": "missed, with an error in a change of 2.7% among films, against a bar of 2% and 22% for predicting no change", "least_change_taken_as_resolved": "4%"}, "mean coordination number": {"bar": "missed, with an error in a change of 13% (15% among films), against a bar of 10% and 69% for predicting no change", "least_change_taken_as_resolved": "17%"}}}, "known_limit": "In the comparison with measurements, five of nine films with much La or Zr had a calculated κ of 1.6 to 1.8 times the measured one, though two of LaLuO₃ had a third too little. So a rise in κ that comes from adding either may not be real.", "caution": "Some of these results are doubtful; see the notes after them.", "density_g_per_cm3": {"mean": 5.263, "standard_error": 0.034, "cells": 5}, "youngs_modulus_gpa": {"mean": 132.853, "standard_error": 3.799, "cells": 5}, "refractive_index": {"mean": 2.07, "standard_error": 0.008, "cells": 3}, "static_dielectric_constant": {"mean": 20.06, "standard_error": 0.631, "cells": 3}, "tauc_gap_ev": {"mean": 5.258, "standard_error": 0.056, "cells": 3}, "mean_coordination": {"mean": 6.368, "standard_error": 0.035, "cells": 5}, "mean_bond_length_angstrom": {"mean": 2.214, "standard_error": 0.001, "cells": 5}, "formation_energy_ev_per_atom": {"mean": -3.757, "standard_error": 0.006, "cells": 5}, "reuss_lower_bound_on_youngs_modulus_gpa": 126.888, "neighbours": {"O": {"Y": {"number": 1.803, "median_distance_angstrom": 2.305}, "Zr": {"number": 1.822, "median_distance_angstrom": 2.124}}, "Y": {"O": {"number": 6.511, "median_distance_angstrom": 2.305}}, "Zr": {"O": {"number": 6.232, "median_distance_angstrom": 2.124}}}, "spectrum": {"note": "Near and below the gap it includes the defect states that so fast a quench leaves.", "photon_energy_ev": [4.3, 4.8, 5.3, 5.8, 6.3, 6.8, 7.3, 7.8, 8.3], "epsilon_2": [0.0, 0.0, 0.05, 0.452, 1.608, 3.05, 4.349, 5.022, 5.3]}, "notes_on_the_results": {"remarks": ["2 of the 6 melts showed Bragg peaks at first, and ended amorphous only when cooled again, faster.", "1 of the 6 melts ended with crystallites or stacked layers, and is left out.", "HSE06's highest filled and lowest empty levels at Γ, which may be a defect's, lie 4.93, 5.04, 4.99 eV apart in the cells. It puts the six levels on each side of the gap 1.11 eV further apart, on average, than r²SCAN does.", "Tauc's line is fitted to the cells' mean r²SCAN spectrum of independent electrons, raised by that much, where α is 30,000 to 200,000 cm⁻¹. α first reaches 10,000 cm⁻¹ at 5.40 eV and 100,000 cm⁻¹ at 6.05 eV.", "The cells' own indices are 2.078, 2.078, 2.054, and those cells' mean density is 5.236 g/cm³."]}, "run_times": ["melt and quench on the learned potential PET-MAD-S 1.6 (with VASP's single points, to correct its pressure), 6 runs (97 to 102 atoms): 6,747 to 11,635 s each on 4 vCPUs (AMD EPYC).", "r²SCAN+rVV10 relaxation in VASP, 5 runs (102 atoms): 287 to 593 s each on 16 vCPUs (AMD EPYC, Intel Xeon).", "r²SCAN response to a field in VASP, 3 runs (102 atoms): 1,198 to 3,186 s each on 16 vCPUs (AMD EPYC, Intel Xeon).", "r²SCAN+rVV10 force constants in VASP, 3 runs (102 atoms): 545 to 573 s each on 16 vCPUs (AMD EPYC, Intel Xeon).", "r²SCAN+rVV10 elastic constants in VASP, 5 runs (102 atoms): 732 to 1,770 s each on 16 vCPUs (AMD EPYC, Intel Xeon).", "HSE06 levels in VASP, 3 runs (102 atoms): 425 to 452 s each on 16 vCPUs (AMD EPYC).", "r²SCAN optical spectrum in VASP, 3 runs (102 atoms): 1,062 to 1,167 s each on 16 vCPUs (AMD EPYC)."]}